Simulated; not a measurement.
{"formula": "HgGe4Br8", "space_group": "C2/m", "property": "orbital make-up of the electronic states", "method": {"name": "r²SCAN+rVV10, with Löwdin's projections of the states", "program": "our DFT code", "known_error": "In our tests on 61 crystals, our DFT code and VASP agreed within 0.05 eV on a centre and 1 point on a share nine times in ten, but another choice of orbitals often changes a share by 10 to 60% of itself, and typically moves a centre by 0.1 eV, or by 0.3 for an early metal's d and 0.7 for a metal's p."}, "notes": ["Our DFT code projects the states on free atoms' orbitals, made orthogonal by Löwdin's method, and our own script averages over energy, so counts and shares are approximate.", "A shell's centre is the mean energy of the middle 80% of its filled states, over all its element's atoms, and its marks are the means around their 10% and 90% points. Its count includes its share of the bonds, so a formally empty shell has one too.", "Energies are from the valence-band top, and states are counted down to −17 eV. A shell may have gaps between its marks, so its centre is a mean and needn't be a level. Weight in a distant band can pull a mark far out, and the centre too.", "The shares of the highest filled and the lowest empty state are means over any states that are degenerate with them. Those within 0.3 eV can differ, since a flatter band nearby can outweigh that state.", "These states are calculated without spin–orbit coupling, which would split Br 4p and Hg 5d.", "The remaining notes are on the crystal's structure and ground state.", "The gap of a halide in r²SCAN+rVV10 is typically 25 to 35% too narrow, by our tests."], "caution": "Some of these results are doubtful; see the notes after them.", "values": {"filled_shells": {"Hg 5d": {"electrons_per_atom": 10.0, "centre_eV": -4.18, "lower_mark_eV": -4.3, "upper_mark_eV": -4.1}, "Ge 4s": {"electrons_per_atom": 2.0, "centre_eV": -6.63, "lower_mark_eV": -9.6, "upper_mark_eV": -0.9}, "Ge 4p": {"electrons_per_atom": 1.7, "centre_eV": null, "lower_mark_eV": null, "upper_mark_eV": -2.4}, "Br 4p": {"electrons_per_atom": 5.2, "centre_eV": -2.86, "lower_mark_eV": -5.2, "upper_mark_eV": -1.2}}, "shares_within_0.3_eV_of_the_valence_band_top_percent": {"Br 4p": 14, "Ge 4s": 3, "Ge 4p": 1, "the rest": 81}, "shares_within_0.3_eV_of_the_conduction_band_bottom_percent": {"Ge 4p": 78, "Br 4p": 9, "Ge 4s": 1, "the rest": 13}, "shares_of_the_highest_filled_state_percent": {"Br 4p": 11, "Ge 4s": 2, "Ge 4p": 1, "the rest": 86}, "shares_of_the_lowest_empty_state_percent": {"Ge 4p": 81, "Br 4p": 5, "Ge 4s": 1, "the rest": 13}}, "structure": {"cell": {"a": 19.739, "b": 3.955, "c": 13.371, "beta": 129.19}, "sites": [["Hg", "2a", 0, 0, 0], ["Ge", "4i", 0.1541, 0, 0.4749], ["Ge", "4i", 0.3411, 0, 0.1587], ["Br", "4i", 0.0418, 0, 0.7643], ["Br", "4i", 0.2969, 0, 0.9308], ["Br", "4i", 0.3205, 0, 0.6637], ["Br", "4i", 0.3751, 0, 0.4196]], "relaxed_in": "r²SCAN+rVV10", "starting_structure": "a calculated one from the Alexandria database"}, "ground_state": {"method": "r²SCAN+rVV10", "program": "our DFT code", "energy_above_hull_meV_per_atom": 58, "magnetic_order": "none"}, "notes_on_the_results": {"notes": ["Part of Ge 4p lies far down, among the s bands, which pull its lower mark down to −14.6 eV, and can pull its centre too, which comes out at −4.86 eV, so neither is given as a value.", "The rest of the states lies in shells that aren't named, such as most elements' outer s, or in no orbital, as between the atoms. At the valence-band top it is so large that the named shells are a poor description. Most metals' empty p shells aren't projected on, so their neighbours' counts and shares take in part of that weight.", "The remaining notes are on the crystal's structure and ground state.", "The crystal's strongest bonds, judged by their lengths, formed chains before its relaxation, and now form a three-dimensional network."]}, "run_times": {"this_property": ["Our DFT code, r²SCAN+rVV10 single point with density of states (13 atoms, 7×7×7 k-mesh, 15×15×15 k-mesh for the density of states): 3.8 min on 16 vCPUs (Intel Xeon)."]}}